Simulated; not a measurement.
{"formula": "BiSe2", "space_group": "C2/m", "property": "self-trapping of a carrier as a small polaron", "of": {"carrier": "electron"}, "method": {"name": "r²SCAN+rVV10 supercell at one k-point, searched from several distortions in PBEsol, with the carrier's self-interaction avoided by taking its energy from an orbital of the distorted, neutral cell and its forces from a run with a twentieth of it, and corrected for the cell's size", "program": "VASP 6.6.1, with our DFT code for the permittivities, and pydefect 0.10.1 for the correction", "known_error": "In 34 cases in oxides and halides, of which only three were free holes, it agreed with measurement on whether a carrier traps itself."}, "notes": ["A starting distortion around a single atom was calculated for Bi, and for no other element.", "The values leave out spin–orbit coupling.", "The remaining notes are on the crystal's structure and ground state.", "The ground state's two gaps alone don't show whether spin–orbit coupling has inverted the bands.", "Without spin–orbit coupling, the gap in r²SCAN+rVV10 of a compound of Pb, Bi or Po can be far wider than the real one, as it is in PbTe and Bi₂Te₃.", "With spin–orbit coupling a gap in r²SCAN+rVV10 is usually too narrow, unless the bands are inverted, so it needn't be nearer the real one than the gap without."], "caution": "The crystal's structure or ground state is in some doubt; see the notes after the results.", "values": {"trapping_energy_eV": 0.0}, "structure": {"cell": {"a": 11.213, "b": 4.103, "c": 8.035, "beta": 107.4}, "sites": [["Bi", "4i", 0.1013, 0, 0.3275], ["Se", "4i", 0.351, 0, 0.3911], ["Se", "4i", 0.3903, 0, 0.9299]], "relaxed_in": "r²SCAN+rVV10", "starting_structure": "a calculated one from the Alexandria database"}, "ground_state": {"method": "r²SCAN+rVV10", "program": "our DFT code", "energy_above_hull_meV_per_atom": 37, "magnetic_order": "none"}, "notes_on_the_results": {"notes": ["The supercell has 48 atoms, and its images lie 11.5 Å apart. In that cell, at one mean-value k-point, away from Γ, VASP relaxed four starting distortions with PBEsol, and then with r²SCAN+rVV10 the lowest that stayed localised and the likeliest that didn't. In r²SCAN+rVV10, at that k-point, the undistorted cell's lowest empty orbital is 73% on Bi and 27% on Se, counting only what lies within spheres about the atoms, which would miss much of it if it is s-like. The electron's level is the energy of the lowest empty orbital of the distorted, neutral cell.", "A localised electron is only metastable, and costs 0.30 eV more than a free one at the conduction-band bottom. So the trapping energy is given as 0. Its level lies 0.60 eV below that edge, and the distortion costs 0.90 eV.", "The carrier is shared by two Se that were already bonded, and hold 38% of its orbital each. Their bond lengthens from 2.37 to 2.86 Å. The first Se's 2 bonds to Bi, of 2.93 Å, shorten by 0.12 Å.", "These energies already include pydefect's correction for the cell's small size, mostly for the ions' polarisation beyond it. It lowers the electron's energy by 0.10 eV and deepens its level by 0.19 eV, but those parts depend on the supercell, and only the totals belong to the crystal. The correction uses a high-frequency permittivity of 9.2 to 13.9 by axis, and a static permittivity of 13 to 93 by axis.", "The remaining notes are on the crystal's structure and ground state.", "The crystal's relaxation moved far from the starting structure.", "The crystal's relaxation began in space group P-1 with 6 atoms in the primitive cell, and ended within 0.03 Å of the higher symmetry of space group C2/m.", "Another structure of this formula, one from the Materials Project in space group C2/m too but with its atoms arranged differently, lies 22 meV per atom below the crystal."]}, "run_times": {"this_property": ["Our DFT code, r²SCAN single point, 2 runs (6 atoms): 9 s (64 k-points) and 16 s (216 k-points) on 4 vCPUs (AMD EPYC).", "Our DFT code, r²SCAN single point with band energies (6 atoms, 160 k-points, bands at 371 k-points): 13 s on 16 vCPUs (AMD EPYC).", "Our DFT code, r²SCAN single point with band energies, 4 runs (6 atoms, 160 k-points): from 15 s (bands at 45 k-points) to 19 s (bands at 15 k-points) on 4 vCPUs (AMD EPYC), summing to 71 s.", "Our DFT code, r²SCAN DFPT Γ-point phonons, permittivity and Born charges with their ground state (6 atoms, 160 k-points, 972-point k-mesh for the density and further k-points of its own for the field's response): 88 s on 16 vCPUs (AMD EPYC).", "pydefect, finite-size charge corrections, 2 runs: 3 to 7 s each on 4 vCPUs (AMD EPYC)."]}}